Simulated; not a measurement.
{"formula": "CsCu2I3", "space_group": "Cmcm", "property": "relaxed structure and formation energy", "method": {"name": "r²SCAN+rVV10", "program": "our DFT code", "known_error": "On compounds with a large volume per atom in our tests, it missed measured formation enthalpies by 0.06 eV per atom and volumes by 1.7% on average. Its competing phases and elements may have used any of our builds. Put on one zero, their energies agreed within 0.13 meV per atom in nine of ten, but about one magnetic run in fifty ended in another state."}, "notes": ["The values with spin–orbit coupling rest on a further run, with no atom moved. All the others leave it out. In our tests on six compounds, our DFT code and VASP differed by 0.01 eV per atom on average in the coupling's effect on the formation energy.", "The hull is built from a list of measured and predicted phases of these elements, in the same method. Most of those were relaxed by a learned potential and then loosely by DFT, which in a few left the potential's cell as it was.", "In our tests the cohesive energies of 22 transition metals missed by 0.4 eV per atom on average, and a compound carries its elements' errors in proportion.", "A label such as I1 counts that element's sites, in the structure's order.", "The formation energy is relative to bcc Cs, fcc Cu and solid I₂.", "r²SCAN binds monovalent Cu in halides too weakly against divalent Cu and the metal, by 0.3 to 0.5 eV for each Cu atom in our tests against measurement. So it makes the real CuCl, CuBr and CuI unstable, and halides with less Cu too stable.", "r²SCAN+rVV10 puts Cu's and Ag's filled d levels too high, so such a compound's gap is typically 1 to 2 eV too narrow, and can close."], "caution": "Some of these results are doubtful; see the notes after them.", "structure": {"cell": {"a": 10.077, "b": 13.066, "c": 6.178}, "sites": [["Cs", "4c", 0, 0.1625, 0.25], ["Cu", "8e", 0.3709, 0, 0], ["I", "4c", 0, 0.63, 0.25], ["I", "8g", 0.2219, 0.8846, 0.25]], "relaxed_in": "r²SCAN+rVV10", "before_relaxation": {"source": "a measured one from the Crystallography Open Database", "space_group": "Cmcm", "cell": {"a": 10.548, "b": 13.172, "c": 6.097}, "sites": [["Cs", "4c", 0, 0.1722, 0.25], ["Cu", "8e", 0.351, 0, 0], ["I", "4c", 0, 0.6204, 0.25], ["I", "8g", 0.217, 0.881, 0.25]]}}, "values": {"formation_energy_eV_per_atom": -0.726, "energy_above_hull_meV_per_atom": 6, "cohesive_energy_eV_per_atom": 2.96, "band_gap_eV": 2.35, "gap_is_direct": true, "least_direct_gap_eV": 2.35, "density_g_per_cm3": 5.23, "volume_Å3_per_atom": 33.89, "magnetic_order": "none", "formation_energy_with_spin_orbit_eV_per_atom": -0.712, "band_gap_with_spin_orbit_eV": 2.28, "least_direct_gap_with_spin_orbit_eV": 2.28, "dimensions_of_bonding": 3, "is_polar": false, "nearest_neighbours_Å": {"Cu–Cu": 2.6, "Cu–I": 2.63, "Cs–I": 3.86}, "neighbours": {"Cs": "10 I at 3.86 to 4.26 Å [2 more I at 5.06 Å]", "Cu": "3 Cu (1 at 2.60 and 2 at 3.09 Å) and 4 I (2 at 2.63 and 2 at 2.64 Å) [CuI₄ tetrahedron, angles 105 to 121°]", "I1": "4 Cu at 2.64 Å and 2 Cs at 4.11 Å", "I2": "2 Cu at 2.63 Å (72° apart) and 4 Cs (2 at 3.86, 1 at 4.03 and 1 at 4.26 Å)"}, "lowest_mixture_of_other_formulas": [{"formula": "Cs3Cu2I5", "space_group": "Pnma", "share_of_atoms": 0.556, "formation_energy_eV_per_atom": -1.163, "structure_is_from": "the Materials Project"}, {"formula": "Cu4I5", "space_group": "I-4", "share_of_atoms": 0.4, "formation_energy_eV_per_atom": -0.215, "structure_is_from": "OQMD"}, {"formula": "Cu", "share_of_atoms": 0.044}], "energy_above_that_mixture_meV_per_atom": 6}, "measured": ["Measured at an unlisted temperature: a = 10.548 Å, b = 13.172 Å and c = 6.097 Å (Jiang et al., RSC Advances, 2023; COD 7246302). The relaxed volume is 4.0% smaller. In the measured cell, the relaxed fractional coordinates put every atom within 0.21 Å of its measured place. One Cu atom's 3 nearest Cu in the measured crystal lie at a mean of 3.08 Å, and in the relaxed one the same atoms lie at a mean of 2.93 Å. Either the calculation or the measurement may be at fault, since published coordinates are often much less sure than the cell.", "The measured melting point is 656 K (quoted by van Blaaderen et al., Chemistry of Materials, 2023).", "The measured thermal conductivity of the lattice is 0.18 W/(m K), the low end of a range up to 0.20, from 300 to 523 K, by laser flash, on a sintered polycrystal (Shen et al., arXiv:2511.21172, 2025).", "Measured: density 5.01 g/cm³ (single crystal).", "Measured: volume 34.94 Å³/atom (diffraction)."], "notes_on_the_results": {"notes": ["DFT reaches this structure both by itself and after a learned potential has taken the relaxation's first steps. Its relaxation looked for no distortion of lower symmetry, except any that an order of spins or orbitals brings. A separate calculation of its harmonic phonons, in the same method, gave an imaginary mode. That may mean that the crystal would distort at 0 K. These values are for the structure as given.", "Through its 4 I, Cu shares edges with 3 Cu, and corners with 2 Cu (Cu–I–Cu 100°). That count leaves out Cs.", "Another structure of this formula, one built by analogy with a form of RbCu₂I₃, in space group Pnma, lies 3 meV per atom above the crystal, which counts as a tie, and its volume is about 2% larger.", "No moments survive from a start with parallel spins.", "The band gap is direct, at Γ."]}, "run_times": {"relaxation_and_ground_state": ["Our DFT code, r²SCAN+rVV10 single point, 4 runs (12 atoms): from 9 s to 34 s (both of those: 24 k-points, spin-polarised) on 4 vCPUs, summing to 78 s.", "Our DFT code, r²SCAN+rVV10 relaxation, 2 runs (12 atoms): 24 s (16 k-points, 8 steps) and 33 s (24 k-points, 9 steps) on 4 vCPUs.", "Our DFT code, r²SCAN+rVV10 single point with band energies, 2 runs (12 atoms, 24 k-points): 12 s (bands at 33 k-points) and 13 s (bands at 9 k-points) on 4 vCPUs.", "Our DFT code, r²SCAN+rVV10+SOC single point with band energies (12 atoms, 16 k-points, bands at 10 k-points): 43 s on 4 vCPUs (Intel Xeon 6975P-C).", "Together these used 14 vCPU-minutes."]}}